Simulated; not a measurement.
{"formula": "K2CaRhO4", "space_group": "P2/m", "property": "electric field gradients and quadrupole couplings", "method": {"name": "r²SCAN", "program": "dft", "known_error": "In our tests on 74 crystals, none a known magnet or with a U, 83 quadrupole couplings lay typically 10% from the measured ones, but small ones can be far off, and in four salts with nearly degenerate d orbitals Fe's Mössbauer splittings were mostly 1.6 to 3 times too large."}, "notes": ["The gradients are for atoms at rest. Vzz is the tensor's principal value of largest size. A coupling is the size of eQVzz/h, for the isotope's tabulated quadrupole moment Q (Stone, IAEA, INDC(NDS)-0833, 2021). A site's number counts its element's sites in the structure's order.", "The gradients are those of the magnetic state, whose order, uneven filling of the orbitals or slight distortion can give a site a gradient or an asymmetry that the structure's symmetry forbids. Where it makes a site's atoms differ, the largest is given. An NQR line leaves out the hyperfine field of that order, which would split it.", "The remaining notes are on the crystal's structure and ground state.", "Without a U, r²SCAN can turn an insulating oxide or halide with moments into a metal.", "r²SCAN can give a metal moments that are too large, or that the real one lacks, and can choose the wrong order."], "caution": "Some of these results are doubtful; see the notes after them.", "values": {"sites": {"K1": {"Vzz_1e21_V_per_m2": -3.61, "asymmetry": 0.56, "Vzz_axis": "at 41° to its shortest bond (to O)", "isotope": "39K", "quadrupole_coupling_size_MHz": 5.27, "highest_NQR_line_MHz": 2.77}, "K2": {"Vzz_1e21_V_per_m2": -7.06, "asymmetry": 0.55, "Vzz_axis": "at 39° to its shortest bond (to O)", "isotope": "39K", "quadrupole_coupling_size_MHz": 10.3, "highest_NQR_line_MHz": 5.4}, "Ca": {"Vzz_1e21_V_per_m2": 4.7, "asymmetry": 0.27, "isotope": "43Ca", "quadrupole_coupling_size_MHz": 4.64, "highest_NQR_line_MHz": 0.986}, "Rh": {"Vzz_1e21_V_per_m2": 3.88, "asymmetry": 0.35}, "O1": {"Vzz_1e21_V_per_m2": 9.99, "asymmetry": 0.02, "isotope": "17O", "quadrupole_coupling_size_MHz": 6.18, "highest_NQR_line_MHz": 1.86}, "O2": {"Vzz_1e21_V_per_m2": -9.35, "asymmetry": 0.7, "isotope": "17O", "quadrupole_coupling_size_MHz": 5.79, "highest_NQR_line_MHz": 1.61}}}, "structure": {"cell": {"a": 5.661, "b": 3.277, "c": 6.299, "beta": 107.69}, "sites": [["K", "1a", 0, 0, 0], ["K", "1e", 0.5, 0.5, 0], ["Ca", "1f", 0, 0.5, 0.5], ["Rh", "1g", 0.5, 0, 0.5], ["O", "2m", 0.2643, 0, 0.6873], ["O", "2n", 0.3069, 0.5, 0.3246]], "relaxed_in": "r²SCAN", "starting_structure": "a calculated one from the Alexandria database"}, "ground_state": {"method": "r²SCAN", "program": "dft", "energy_above_hull_meV_per_atom": 31, "magnetic_order": "ferromagnetic", "kind_of_order_is_decided_in_this_method": false}, "notes_on_the_results": {"notes": ["At Ca, Rh, O1 and O2, a coarser mesh of k-points may change the gradient by up to a quarter, or by 0.04 × 10²¹ V/m² where it is small.", "The remaining notes are on the crystal's structure and ground state.", "The magnetic order is undecided, since the lowest states are too close to rank with confidence.", "The ground state leaves out spin–orbit coupling, which is strong on Rh, and can change or remove the moments, and with them the order and any gap."]}, "run_times": {"this_property": ["r²SCAN single point with electric field gradients, 2 runs (8 atoms, spin-polarised): 77 s (1,680 k-points) and 2.4 min (3,432 k-points) on 16 vCPUs (Intel Xeon)."]}}